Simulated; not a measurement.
{"formula": "Bi2Po2Se", "space_group": "R-3m", "property": "refractive index and optical absorption", "method": {"name": "r²SCAN+rVV10 by independent particles, moved to HSE06's gap, without excitons, local fields, phonons or spin–orbit coupling", "program": "dft"}, "notes": ["The remaining notes are on the crystal's structure and ground state.", "Nearly all the compounds of Po from which the hull is built are copies of like elements' compounds, so a missing competing phase is likelier than usual.", "Without spin–orbit coupling, the gap in r²SCAN+rVV10 of a compound of Pb, Bi or Po can be far wider than the real one, as it is in PbTe and Bi₂Te₃.", "With spin–orbit coupling a gap in r²SCAN+rVV10 is usually too narrow, so it needn't be nearer the real one than the gap without."], "caution": "Some of these results are doubtful; see the notes after them.", "structure": {"cell": {"a": 4.368, "c": 31.003}, "sites": [["Bi", "6c", 0, 0, 0.3917], ["Po", "6c", 0, 0, 0.2156], ["Se", "3a", 0, 0, 0]], "relaxed_in": "r²SCAN+rVV10", "starting_structure": "a guess, made by putting other elements into another crystal's structure, with its cell estimated from like compounds, by learned potentials and a fit to DFT's volumes"}, "values": {"refractive_index_at_589_nm": null, "onset_of_direct_absorption_at_1_per_μm_eV": null}, "ground_state": {"method": "r²SCAN+rVV10", "program": "dft", "energy_above_hull_meV_per_atom": 0, "magnetic_order": "none"}, "notes_on_the_results": {"notes": ["The unshifted direct gap is under 0.15 eV. The dipoles grow as one over that gap, and a shift doesn't shrink them, so the absorption near the edge can be far too high. So none of the figures in these notes is given as a value.", "Optical spectrum by independent particles, in the DFT code with r²SCAN+rVV10, without excitons, local fields, phonons or spin–orbit coupling. Every transition is moved up by 0.11 eV, which makes the least direct gap 0.25 eV, as in HSE06. That is also its band gap.", "The transition across r²SCAN+rVV10's least direct gap, at Γ, is allowed: its Kane energy 2|p|²/m is 1.38 eV, as a mean over polarisations (0.00 across c and 4.2 along c).", "Averaged over polarisations, absorption reaches 1 per μm (10⁴ cm⁻¹) at 0.73 eV, which is 0.48 eV above the band gap of 0.25 eV, and 10 per μm at 1.23 eV. At 589 nm (2.10 eV) it is 89 per μm. Direct absorption that is under 1 per μm, but can still matter in a thick piece, begins at the least direct gap of 0.25 eV.", "The polarisations' onsets lie close together: their spread, from where one reaches 1 per μm to where all do, is 0.03 eV.", "Up to 7 eV, the mean ε₂, smoothed by 0.1 eV, has a peak of 54 at 2.3 eV.", "With the ions held, the mean permittivity is 28.25 in the static limit, for a long-wave index of 5.32 and a birefringence of 0.275. At 589 nm the mean refractive index is 6.04 (5.77 across c and 6.87 along c), with a birefringence of 1.096. That photon's energy lies above the direct gap, so the index there is the real part of a complex one, and can change fast with the wavelength. The mean index doesn't rise from 656 nm to 486, where it is 6.95 and 4.21, so it has no Abbe number.", "Sunlight (AM1.5G) offers 69.0 mA/cm² above the band gap of 0.25 eV, of which a film 500 nm thick on a mirror, with no reflection at its front, absorbs 60.6. With only the radiative loss of a perfect absorber with that gap, the film's efficiency would be 2.5%.", "Local fields would lower the index and the absorption most for light polarised perpendicular to its layers. With Bi and Po, spin–orbit coupling could lower the edge by anything from almost nothing to about 1.2 eV, and no value from this spectrum is corrected for that.", "The remaining notes are on the crystal's structure and ground state.", "Spin–orbit coupling takes the ground state's density of states at the Fermi level from 0.00 to 0.03 per eV per atom."], "on_the_method": {"known_error": "Our tests don't cover a spectrum that fails its checks."}}, "run_times": {"this_property": ["HSE06 single point with band energies, 4 runs (5 atoms, 100 k-points): from 29 s to 51 s (both of those: bands at 3 k-points) on 16 vCPUs (AMD EPYC), summing to 2.4 min.", "r²SCAN+rVV10 single point with independent-particle optics, 2 runs (5 atoms, 242 k-points): 12 s (1 k-point for the optics, 8 empty bands) and 4.8 min (30 empty bands, k·p interpolation between the k-points) on 4 vCPUs (AMD EPYC).", "Together these used 58 vCPU-minutes."]}}